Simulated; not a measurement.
{"material": "amorphous SiO₂/largely crystalline HfO₂ with an oxide layer of 75% Pr and 25% Ba", "family": "dipole layers between amorphous silica and largely crystalline hafnia", "design": {"dopant": "Ba", "codopant": "Pr", "share": 75}, "added_cations_1e14_per_cm2": {"Ba": 1.81, "Pr": 5.44}, "method": "Learned potentials made this structure. NEP89 quenched the two films, and PET-MAD relaxed them, and then, with every mass set to 25 u, melted the middle of the stack at 5000 K, held it at 3200 K for 4.5 ps, cooled it to 1400 K in 9 ps and then to 100 K, and relaxed it. r²SCAN in our DFT code at 500 eV (PAW, Γ point, dipole correction) then relaxed it for up to 12 steps, towards 0.12 eV/Å. Atoms tagged 0 stayed where the potentials put them, and those tagged 2 moved as one body. The undoped stacks' and crystalline oxides' values were calculated beforehand in our DFT code, with the same PAW files. A threshold shift is the vacuum step of a blank, which is the same stack with a layer of HfO₂, less this stack's. The learned potential is poor for open 4f shells, so it melted La in place of Pr, and only the DFT relaxation tells the two apart. There Pr is trivalent, with its 4f electrons held in the core, so their levels are left out of the gap.", "check_against_measurements": "This method missed its check: for six elements, differences between mean shifts were 0.32 V off, where 0.25 was allowed and predicting no change gives 0.44. That supports a large change's direction, and not its size. The other quantities are unchecked. No measured shift was compared for Ba. No measured shift was compared for Pr.", "limits": "There is no silicon channel, gate metal or fixed charge, and the layer was put at the interface by hand. The potentials have no explicit long-range electrostatics. PET-MAD's energies favour large dipoles more than r²SCAN's do, so it probably exaggerates differences between layers. The slab's free faces can set its gap. The melt's height is fixed by an assumed volume for each oxide, which the added thickness mostly repeats.", "note": "This is one small glass. Its step scatters from glass to glass by 0.6 to 1.2 V, depending on the layer, so only the mean of many is a prediction. A state's shares are as our DFT code divides it among the atoms, and another division would give other shares.", "caution": "Some of these results are doubtful; see the notes after them.", "zero_of_the_shifts": "The blank only adds HfO₂ to HfO₂, which should shift nothing, yet its vacuum step lies 0.26 ± 0.05 V from that of the stack with no layer, for an unknown cause. So the zero of these shifts is unsure by about that much, and those from the blank were mostly more negative than the measured ones.", "threshold_shift_of_all_cells_V": {"mean": -0.905, "standard_error": 0.081, "cells": 128, "mean_from_the_stack_with_no_layer": -0.641}, "r2SCAN": {"vacuum_step_hafnia_less_silica_eV": -0.508, "slab_gap_eV": 3.536, "highest_filled_state_shares": {"O": 0.95, "Si": 0.0, "Hf": 0.05, "Pr": 0.0, "Ba": 0.0}, "lowest_empty_state_shares": {"O": 0.46, "Si": 0.02, "Hf": 0.01, "Pr": 0.5, "Ba": 0.01}, "threshold_shift_V": -1.416, "largest_force_left_eV_per_angstrom": 0.089, "dopants": {"Ba": {"effective_coordination_number": 6.84, "oxygen_bond_angstrom": 2.749, "share_of_its_oxygens_on_Si": 0.71, "share_of_its_oxygens_on_Hf": 0.36}, "Pr": {"effective_coordination_number": 5.37, "oxygen_bond_angstrom": 2.409, "share_of_its_oxygens_on_Si": 0.38, "share_of_its_oxygens_on_Hf": 0.72}}, "Si_O_Si_bridges": 42, "oxygens_on_one_Si": 12, "O_O_bonds": 0}, "structure_from_the_learned_potentials": {"cell_angstrom": [10.5, 10.5, 29.0], "elements": "O O O O O Si O Si O O O O Si O Si O Si O Si O O O O Si O Si Si Si O Si O O O Si O Si Si O Si Si O O Si O O Si O Si O O O O O O O Si Si O O O O Si O O O O O O Si O O Si O O O O Hf O Hf Hf Hf Hf O O O O O O O Hf O O O O O O Hf O Hf Hf O O O O O O Hf O O O O Hf O Hf O O O Hf O Hf O O O O Hf O O O O O Hf Hf Hf O O Hf Hf O O Hf O Hf Hf Hf O O Pr O Pr Ba O Pr Ba Pr Pr O Pr O O O O O O", "tags": "1110100010101001100111111110100100011111110100100011001110100000010000101121112222212122212111212212111121221121212122222211221222121111121121121111111111111111111", "positions_angstrom": [[4.512, 1.707, 10.048], [2.292, 7.841, 9.703], [5.791, 0.109, 12.533], [7.817, 4.798, 7.778], [5.884, 3.175, 14.23], [1.522, 1.25, 6.028], [5.402, 3.393, 7.521], [4.64, 0.647, 6.159], [4.102, 1.725, 18.848], [2.52, 8.545, 5.207], [4.527, 4.28, 9.583], [1.077, 5.396, 6.508], [4.411, 0.34, 9.195], [9.558, 6.74, 7.739], [8.636, 4.002, 6.622], [9.249, 1.267, 9.076], [4.682, 6.44, 12.555], [3.071, 0.876, 5.913], [10.462, 2.067, 8.381], [6.228, 6.177, 11.935], [1.045, 7.061, 11.966], [7.067, 8.571, 11.524], [5.033, 9.656, 10.147], [0.414, 4.291, 10.395], [10.088, 8.744, 13.346], [10.185, 7.2, 12.92], [6.283, 9.924, 11.174], [1.106, 8.886, 5.925], [3.465, 2.441, 13.258], [4.436, 5.568, 5.526], [0.708, 10.421, 5.465], [0.689, 2.926, 9.56], [4.964, 9.688, 5.525], [10.241, 6.297, 6.32], [1.336, 2.779, 5.422], [9.057, 9.637, 17.177], [2.11, 6.686, 10.802], [8.752, 1.856, 11.667], [5.443, 3.035, 10.179], [8.126, 1.593, 10.216], [1.643, 5.324, 10.067], [9.536, 4.972, 9.779], [2.011, 4.146, 6.054], [8.837, 6.738, 12.004], [1.316, 8.785, 7.551], [4.153, 4.334, 8.006], [5.563, 3.359, 11.749], [5.995, 3.208, 5.997], [0.04, 7.7, 5.542], [4.352, 5.691, 7.147], [0.317, 4.046, 11.98], [3.172, 10.403, 15.339], [7.597, 3.036, 5.891], [9.241, 5.176, 5.653], [2.909, 10.278, 9.03], [4.748, 3.402, 13.152], [7.442, 7.058, 11.241], [9.753, 3.099, 7.363], [7.612, 6.687, 9.665], [5.626, 4.54, 5.132], [3.855, 8.33, 7.446], [4.02, 8.399, 5.816], [4.667, 7.1, 5.08], [5.421, 1.825, 5.393], [1.115, 1.322, 7.572], [7.292, 0.226, 10.228], [2.792, 3.655, 7.407], [5.012, 0.698, 7.743], [2.661, 8.774, 8.469], [3.067, 4.83, 5.012], [8.587, 2.398, 14.757], [8.626, 5.834, 8.708], [3.446, 9.997, 17.895], [7.629, 6.004, 18.363], [2.326, 2.033, 23.986], [8.519, 8.173, 16.843], [4.18, 3.429, 19.919], [3.862, 7.197, 17.619], [7.576, 8.431, 23.559], [2.325, 5.845, 22.464], [0.576, 8.432, 23.562], [0.576, 3.181, 23.561], [7.576, 6.958, 22.171], [9.239, 5.826, 20.423], [0.575, 9.683, 21.977], [0.623, 4.506, 18.983], [0.577, 1.71, 22.172], [5.827, 7.286, 23.985], [0.576, 4.432, 21.979], [1.924, 4.586, 17.309], [9.324, 9.725, 23.933], [4.275, 4.995, 13.307], [1.95, 8.247, 19.394], [2.436, 5.532, 15.662], [9.325, 2.033, 23.985], [3.723, 4.724, 18.491], [4.077, 8.431, 23.563], [7.575, 1.708, 22.171], [0.569, 9.787, 19.737], [5.825, 5.844, 22.464], [0.545, 1.824, 18.23], [6.306, 3.108, 19.541], [2.361, 2.991, 20.437], [0.149, 3.985, 16.214], [2.326, 7.284, 23.988], [9.532, 0.692, 20.325], [5.825, 0.595, 22.461], [9.326, 7.284, 23.987], [5.708, 5.762, 20.312], [0.753, 6.557, 17.629], [4.074, 4.431, 21.98], [0.464, 2.783, 19.985], [7.575, 9.682, 21.976], [7.035, 2.77, 15.894], [4.074, 9.681, 21.978], [9.829, 8.232, 19.904], [2.323, 9.726, 23.936], [2.325, 0.596, 22.462], [0.576, 6.959, 22.172], [9.326, 0.596, 22.46], [5.826, 2.035, 23.986], [5.825, 4.476, 23.938], [6.008, 0.532, 20.298], [8.886, 3.121, 19.96], [7.576, 3.18, 23.562], [4.076, 1.709, 22.173], [2.247, 0.305, 20.386], [4.075, 6.957, 22.175], [7.574, 4.432, 21.978], [2.323, 4.476, 23.939], [7.573, 4.687, 19.827], [9.326, 5.845, 22.463], [7.725, 1.502, 19.403], [0.132, 9.632, 17.722], [8.25, 2.277, 17.498], [4.0, 6.802, 19.512], [4.137, 10.296, 19.747], [9.325, 4.474, 23.935], [5.561, 1.509, 16.383], [10.134, 2.035, 16.432], [5.826, 9.726, 23.935], [3.716, 1.249, 16.852], [0.554, 6.545, 19.651], [4.076, 3.18, 23.563], [7.282, 4.728, 15.88], [9.166, 0.151, 15.922], [9.478, 0.478, 13.556], [2.371, 5.981, 20.414], [7.515, 8.099, 19.63], [8.187, 4.135, 12.778], [2.652, 2.895, 16.457], [1.506, 3.92, 14.101], [5.055, 6.003, 15.802], [9.147, 5.983, 16.436], [2.139, 8.383, 16.83], [4.596, 7.642, 13.59], [3.698, 10.45, 13.302], [10.174, 6.097, 14.109], [7.015, 2.77, 9.788], [3.61, 6.534, 11.366], [8.032, 10.186, 18.359], [0.618, 1.689, 14.643], [5.103, 8.468, 19.72]]}, "structure_after_r2SCAN": {"cell_angstrom": [10.5, 10.5, 29.0], "elements": "O O O O O Si O Si O O O O Si O Si O Si O Si O O O O Si O Si Si Si O Si O O O Si O Si Si O Si Si O O Si O O Si O Si O O O O O O O Si Si O O O O Si O O O O O O Si O O Si O O O O Hf O Hf Hf Hf Hf O O O O O O O Hf O O O O O O Hf O Hf Hf O O O O O O Hf O O O O Hf O Hf O O O Hf O Hf O O O O Hf O O O O O Hf Hf Hf O O Hf Hf O O Hf O Hf Hf Hf O O Pr O Pr Ba O Pr Ba Pr Pr O Pr O O O O O O", "tags": "1110100010101001100111111110100100011111110100100011001110100000010000101121112222212122212111212212111121221121212122222211221222121111121121121111111111111111111", "positions_angstrom": [[4.536, 1.726, 10.047], [2.238, 7.877, 9.699], [5.966, 0.147, 12.523], [7.817, 4.798, 7.778], [5.916, 3.443, 14.274], [1.522, 1.25, 6.028], [5.402, 3.393, 7.521], [4.64, 0.647, 6.159], [4.415, 1.702, 18.67], [2.52, 8.545, 5.207], [4.547, 4.279, 9.578], [1.077, 5.396, 6.508], [4.424, 0.35, 9.21], [9.558, 6.74, 7.739], [8.636, 4.002, 6.622], [9.251, 1.24, 9.028], [4.671, 6.484, 12.431], [3.071, 0.876, 5.913], [10.462, 2.067, 8.381], [6.261, 6.238, 11.936], [1.116, 6.977, 11.923], [7.175, 8.616, 11.444], [5.007, 9.677, 10.214], [0.444, 4.297, 10.359], [10.195, 8.749, 13.213], [10.256, 7.193, 12.854], [6.342, 9.949, 11.141], [1.106, 8.886, 5.925], [3.603, 2.43, 13.21], [4.436, 5.568, 5.526], [0.708, 10.421, 5.465], [0.692, 2.908, 9.558], [4.964, 9.688, 5.525], [10.241, 6.297, 6.32], [1.336, 2.779, 5.422], [9.363, 9.59, 17.071], [2.142, 6.653, 10.725], [8.758, 1.81, 11.6], [5.485, 3.048, 10.17], [8.121, 1.591, 10.152], [1.67, 5.312, 9.955], [9.551, 4.966, 9.763], [2.011, 4.146, 6.054], [8.886, 6.742, 11.966], [1.316, 8.785, 7.551], [4.153, 4.334, 8.006], [5.678, 3.368, 11.737], [5.995, 3.208, 5.997], [0.04, 7.7, 5.542], [4.352, 5.691, 7.147], [0.4, 4.066, 11.94], [3.26, 10.296, 15.278], [7.597, 3.036, 5.891], [9.241, 5.176, 5.653], [2.925, 10.282, 9.015], [4.829, 3.466, 13.121], [7.488, 7.08, 11.224], [9.753, 3.099, 7.363], [7.616, 6.686, 9.651], [5.626, 4.54, 5.132], [3.855, 8.33, 7.446], [4.02, 8.399, 5.816], [4.667, 7.1, 5.08], [5.421, 1.825, 5.393], [1.115, 1.322, 7.572], [7.231, 0.259, 10.09], [2.792, 3.655, 7.407], [5.012, 0.698, 7.743], [2.661, 8.774, 8.469], [3.067, 4.83, 5.012], [8.63, 2.303, 14.629], [8.626, 5.834, 8.708], [3.744, 9.949, 17.786], [7.933, 5.967, 18.241], [2.662, 1.996, 23.839], [8.774, 8.14, 16.77], [4.483, 3.393, 19.761], [4.234, 7.143, 17.465], [7.912, 8.394, 23.412], [2.66, 5.807, 22.317], [0.911, 8.395, 23.415], [0.912, 3.143, 23.414], [7.912, 6.921, 22.024], [9.558, 5.783, 20.276], [0.911, 9.645, 21.83], [0.946, 4.448, 18.86], [0.912, 1.672, 22.025], [6.162, 7.249, 23.838], [0.912, 4.395, 21.832], [2.206, 4.539, 17.176], [9.659, 9.688, 23.786], [4.237, 5.033, 13.152], [2.286, 8.184, 19.245], [2.671, 5.531, 15.547], [9.66, 1.996, 23.838], [4.01, 4.664, 18.323], [4.412, 8.394, 23.416], [7.91, 1.671, 22.024], [0.903, 9.724, 19.605], [6.161, 5.807, 22.316], [0.818, 1.789, 18.05], [6.62, 3.077, 19.397], [2.684, 2.936, 20.305], [0.366, 3.962, 16.084], [2.661, 7.247, 23.841], [9.896, 0.669, 20.18], [6.16, 0.558, 22.314], [9.661, 7.247, 23.84], [6.038, 5.746, 20.168], [1.03, 6.507, 17.51], [4.409, 4.393, 21.833], [0.785, 2.714, 19.843], [7.911, 9.644, 21.829], [7.192, 2.757, 15.833], [4.409, 9.644, 21.831], [10.168, 8.189, 19.794], [2.659, 9.689, 23.789], [2.66, 0.558, 22.315], [0.912, 6.922, 22.025], [9.661, 0.559, 22.313], [6.161, 1.998, 23.839], [6.16, 4.439, 23.791], [6.334, 0.519, 20.161], [9.211, 3.086, 19.82], [7.911, 3.143, 23.415], [4.411, 1.671, 22.026], [2.571, 0.268, 20.238], [4.411, 6.92, 22.028], [7.909, 4.394, 21.831], [2.658, 4.438, 23.792], [7.887, 4.64, 19.697], [9.661, 5.808, 22.316], [8.043, 1.459, 19.308], [0.444, 9.564, 17.583], [8.47, 2.24, 17.372], [4.326, 6.785, 19.361], [4.469, 10.273, 19.608], [9.661, 4.437, 23.788], [5.713, 1.424, 16.1], [10.338, 2.021, 16.312], [6.162, 9.689, 23.788], [3.911, 1.187, 16.716], [0.88, 6.484, 19.534], [4.411, 3.143, 23.416], [7.585, 4.697, 15.763], [9.447, 0.107, 15.818], [9.578, 0.472, 13.456], [2.711, 5.929, 20.27], [7.844, 8.035, 19.462], [8.303, 4.14, 12.788], [2.853, 2.842, 16.282], [1.683, 3.913, 14.013], [5.342, 5.98, 15.612], [9.431, 5.959, 16.36], [2.442, 8.33, 16.728], [4.529, 7.746, 13.394], [3.838, 10.4, 13.213], [10.254, 6.111, 14.052], [7.043, 2.791, 9.726], [3.68, 6.528, 11.173], [8.364, 10.149, 18.269], [0.734, 1.729, 14.447], [5.43, 8.451, 19.569]]}, "notes_on_the_results": {"known_limit": "Where our DFT code holds a lanthanide's 4f shell in the core, it uses pslibrary's PAW files with an added f projector. That projector was set by agreement with VASP, so a repeat in VASP isn't wholly independent. "}, "run_times": ["melt and quench of 2 cells with the learned potential PET-MAD, 64 runs (163 atoms): 4,009 to 5,451 s each on 4 vCPUs (AMD EPYC).", "r²SCAN relaxation in our DFT code, 128 runs (163 atoms): 138 to 1,197 s each on 16 vCPUs (AMD EPYC, Intel Xeon).", "HSE06 single point in our DFT code, 4 runs (163 atoms): 580 to 788 s each on 16 vCPUs (AMD EPYC)."]}